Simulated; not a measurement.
{"formula": "C22H12Cl2", "space_group": "P2_1/c", "property": "refractive index and optical absorption", "method": {"name": "r²SCAN+rVV10 by independent particles, moved to HSE06's gap, without excitons, local fields, phonons or spin–orbit coupling", "program": "dft", "known_error": "In our tests on three crystals of molecules or rare-gas atoms the refractive index was 6 to 9% too high, partly because their relaxed cells are denser than the measured ones."}, "notes": ["Local fields, which are strong in a molecule or a molecular ion, would lower the index most along its bonds, and can halve the birefringence.", "The onsets rest on HSE06's gap, which is too narrow in such crystals, and leave out excitons, which lower a real edge and so take back much of that error, or reverse it. In our two tests, that gap lay 0.3 and 0.4 eV above the measured edge of absorption.", "Coordinates of k are in the reciprocal axes of the conventional cell."], "caution": "Some of these results are doubtful; see the notes after them.", "values": {"refractive_index_at_long_wavelengths": 2.27, "electronic_permittivity": 5.17, "refractive_index_at_589_nm": 2.24, "refractive_index_at_589_nm_by_polarisation": {"at 33° from a": 1.44, "at 41° from c": 2.48, "along b": 2.61}, "birefringence_at_long_wavelengths": 0.229, "birefringence_at_589_nm": 1.162, "abbe_number": null, "onset_of_direct_absorption_at_1_per_μm_eV": 1.06, "onset_above_band_gap_eV": 0.0, "onset_of_direct_absorption_at_10_per_μm_eV": 3.0, "direct_absorption_at_589_nm_per_μm": 0.24, "efficiency_of_an_ideal_solar_cell_0.5_μm_thick_by_direct_absorption_percent": 24.5}, "structure": {"cell": {"a": 8.613, "b": 4.978, "c": 17.168, "beta": 97.62}, "sites": [["C", "4e", -0.0003, 0.0893, 0.1146], ["C", "4e", 0.0026, 0.7056, 0.9418], ["C", "4e", 0.1332, 0.5599, 0.6387], ["C", "4e", 0.1354, 0.5488, 0.9658], ["C", "4e", 0.1358, 0.7327, 0.1961], ["C", "4e", 0.139, 0.1537, 0.5228], ["C", "4e", 0.2692, 0.5892, 0.2185], ["C", "4e", 0.273, 0.1922, 0.0476], ["C", "4e", 0.2742, 0.5059, 0.6043], ["C", "4e", 0.4083, 0.643, 0.1847], ["C", "4e", 0.4106, 0.6606, 0.6295], ["H", "4e", 0.0289, 0.6906, 0.2211], ["H", "4e", 0.1065, 0.5469, 0.3603], ["H", "4e", 0.2707, 0.0699, 0.7618], ["H", "4e", 0.3792, 0.2309, 0.022], ["H", "4e", 0.4837, 0.1195, 0.8966], ["H", "4e", 0.5125, 0.5256, 0.2036], ["Cl", "4e", 0.3026, 0.6043, 0.9219]], "relaxed_in": "r²SCAN+rVV10", "starting_structure": "a measured one from the Crystallography Open Database"}, "ground_state": {"method": "r²SCAN+rVV10", "program": "dft", "energy_above_hull_meV_per_atom": 174, "magnetic_order": "none"}, "notes_on_the_results": {"notes": ["Every transition is moved up by 0.40 eV, which makes the least direct gap 1.06 eV, as in HSE06. That is also its band gap.", "The transition across r²SCAN+rVV10's least direct gap, at a point near k = (0.5, 0.48, 0), is weak: its Kane energy 2|p|²/m is 0.12 eV, as a mean over polarisations. Several states lie at each end, and the Kane energy is summed over those at one end. The first transition at that point whose mean Kane energy is 1 eV or more lies 1.98 eV higher.", "The polarisations' onsets lie close together: their spread, from where one reaches 1 per μm to where all do, is 0.06 eV.", "Up to 8 eV, the mean ε₂, smoothed by 0.1 eV, has 6 peaks, of which the lowest in energy and the most prominent are 1.9 at 1.2 eV, 1.4 at 1.7 eV, 15 at 3.5 eV and 3.2 at 5.3 eV.", "Light of 589 nm lies above the direct gap, so the index there is the real part of a complex one, which we haven't tested and which can change fast with the wavelength. The mean index rises by 0.5533 from 656 to 486 nm, for an Abbe number of 2.2, which doesn't count, since the crystal absorbs at or near those wavelengths.", "Sunlight (AM1.5G) offers 45.4 mA/cm² above the band gap of 1.06 eV, of which a film 500 nm thick on a mirror, with no reflection at its front, absorbs 35.2. With only the radiative loss of a perfect absorber with that gap, a film's efficiency would be 24.5%.", "The remaining notes are on the crystal's structure and ground state.", "In our tests on crystals of molecules, so narrow a gap in r²SCAN+rVV10 was typically 25 to 40% narrower than HSE06's, which may itself be too narrow."]}, "run_times": {"this_property": ["HSE06 single point with band energies (72 atoms, 18 k-points, bands at 7 k-points): 35 s on 32 vCPUs (AMD EPYC).", "r²SCAN+rVV10 single point with independent-particle optics (72 atoms, 48 k-points, 24-point k-mesh for the optics, 289 bands, k·p interpolation between the k-points): 45 s on 16 vCPUs (AMD EPYC).", "r²SCAN+rVV10 single point with independent-particle optics (72 atoms, 48 k-points, 1 k-point for the optics, 86 empty bands): 35 s on 16 vCPUs (AMD EPYC).", "Together these used 40 vCPU-minutes."]}}